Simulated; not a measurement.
{"formula": "PdCu3Al2", "space_group": "C2/m", "property": "orbital make-up of the electronic states", "method": {"name": "r²SCAN, with Löwdin's projections of the states", "program": "our DFT code", "known_error": "In our tests on 61 crystals, our DFT code and VASP agreed within 0.05 eV on a centre and 1 point on a share nine times in ten, but another choice of orbitals often changes a share by 10 to 60% of itself, and typically moves a centre by 0.1 eV, or by 0.3 for an early metal's d and 0.7 for a metal's p."}, "notes": ["Our DFT code projects the states on free atoms' orbitals, made orthogonal by Löwdin's method, and our own script averages over energy, so counts and shares are approximate.", "A shell's centre is the mean energy of the middle 80% of its filled states, over all its element's atoms, and its marks are the means around their 10% and 90% points. Its count includes its share of the bonds, so a formally empty shell has one too.", "Energies are from the Fermi level, and states are counted down to −12 eV, or −17 for Al 3p. A shell may have gaps between its marks, so its centre is a mean and needn't be a level. Weight in a distant band can pull a mark far out, and the centre too.", "Densities of states are of both spins, and are converged to about 5%, except beside narrow peaks and in dips. Those at the Fermi level are averaged over about 0.1 eV, so beside a steep edge they take in its tail.", "The rest of the states lies in shells that aren't named, such as most elements' outer s, or in no orbital, as between the atoms. Most metals' empty p shells aren't projected on, so their neighbours' counts and shares take in part of that weight."], "values": {"filled_shells": {"Pd 4d": {"electrons_per_atom": 9.4, "centre_eV": -4.03, "lower_mark_eV": -5.9, "upper_mark_eV": -2.2}, "Cu 3d": {"electrons_per_atom": 9.8, "centre_eV": -3.31, "lower_mark_eV": -4.7, "upper_mark_eV": -2.1}, "Al 3p": {"electrons_per_atom": 2.4, "centre_eV": -4.28, "lower_mark_eV": -8.1, "upper_mark_eV": -0.7}}, "states_at_the_fermi_level_per_eV_per_atom": 0.3, "mean_states_per_eV_per_atom_in_ranges_from_the_fermi_level": {"−1.5 to 0 eV": 0.34, "−0.3 to 0 eV": 0.33, "0 to 0.3 eV": 0.28, "0 to 1.5 eV": 0.24}, "shares_at_the_fermi_level_percent": {"Al 3p": 38, "Cu 3d": 17, "Pd 4d": 10, "the rest": 35}, "states_at_the_fermi_level_per_eV_per_atom_of_its_element": {"Pd 4d": 0.18, "Cu 3d": 0.1, "Al 3p": 0.34}}, "structure": {"cell": {"a": 11.666, "b": 3.737, "c": 8.074, "beta": 117.5}, "sites": [["Pd", "4i", 0.133, 0, 0.1134], ["Cu", "4i", 0.044, 0, 0.3819], ["Cu", "4i", 0.2857, 0, 0.6102], ["Cu", "4i", 0.3815, 0, 0.3842], ["Al", "4i", 0.2031, 0, 0.8497], ["Al", "4i", 0.4774, 0, 0.1505]], "relaxed_in": "r²SCAN", "starting_structure": "a calculated one from the Alexandria database"}, "ground_state": {"method": "r²SCAN", "program": "our DFT code", "energy_above_hull_meV_per_atom": 108, "magnetic_order": "none"}, "notes_on_the_results": {"notes": ["Within 1.5 eV of the Fermi level the density of states, per eV and atom and averaged over about 0.1 eV, is highest (0.42) at the lower end of that range. Within 1.5 eV of the Fermi level it is lowest (0.20) at +1.05 eV."]}, "run_times": {"this_property": ["Our DFT code, r²SCAN single point with density of states (12 atoms, 11×11×11 k-mesh, 19×19×19 k-mesh for the density of states): 4.9 min on 16 vCPUs (Intel Xeon)."]}}